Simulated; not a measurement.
{"material": "amorphous Al₃O₃N", "defect": "Ti in place of Al", "method": "These results are calculated by density functional theory, in the hybrid HSE06 unless a key names another functional. The film is modelled by 6 periodic cells, with no surface, which were chosen from 12 for a low energy and a wide gap. First the learned potential PET-MAD-S 1.6 quenched them from the melt at about 60 K/ps, with springs to keep hot anions from pairing. r²SCAN then aged each by keeping whichever of over 100 local disturbances lowered it, and r²SCAN+rVV10 relaxed it to zero stress. Plain r²SCAN then relaxed its atoms once more. Each site is a random Al atom of a cell. The film only relaxes about the defect, and isn't melted or annealed with it, so an impurity that was there during growth may be bonded otherwise. Our plane-wave PAW DFT code relaxed each charge at fixed volume and spin, first in r²SCAN (500 eV) from distorted starts and from the neighbouring charges' structures, and then in HSE06 (450 eV) from the best of those, at the k-point (¼, ¼, ¼), with Γ too for the band edges. Spin–orbit coupling and zero-point motion are left out. Charged cells have Kumagai and Oba's correction, and vertical levels that of Gake et al., both in our own code, with the film's dielectric constants from perturbation theory in r²SCAN, at Γ in one to three of its cells.", "known_error": "In our tests, mostly on vacancies, H and main-group guests in oxides and nitrides, a site's thermodynamic level in HSE06 moved by 0.05 eV in VASP at the same structures (root mean square), by 0.2 in a cell four times as large, and by 0.2 with 60% more starts, which moved a mean of six sites by 0.1. Most hardly moved, and a few by 1 eV or more. Those starts moved HSE06's vertical levels by 0.4 eV, and formation energies in both HSE06 and r²SCAN by 0.2, apart from two sites in Si₃N₄. Where we compared them, HSE06's gaps of such cells lay from about 1.5 eV under measured ones (SiO₂ and AlN) to about 1 over (Nb₂O₅), so whether a level near an edge is in a real film's gap isn't settled.", "check_against_measurements": "We found no measured level of an identified defect in an amorphous nitride. In HSE06, eleven vertical levels in amorphous oxides were 0.9 eV from measured absorption, photoemission and detrapping energies (root mean square), which misses our bar of 0.6, though an absorption also has the attraction that these leave out. The error in a change was 1.2 eV, against 2.1 for predicting none. HSE06's thermodynamic levels in two silicate glasses failed against redox potentials in melts: under 80% of pairs were in order, and changes were worse than predicting none. A melt compensates each charge and these cells don't, and the errors follow the defect's charge, by about 1 eV for each unit.", "definitions": "A level is the Fermi level at which two relaxed charges are equal in energy, whatever barrier lies between them. A vertical level keeps the atoms of its first charge, and has no attraction between electron and hole. Each method's edges are its own highest filled and lowest empty levels of the same cell with nothing added. They can be tail states, and they and the film's own traps can lie on the miscoordinated atoms that a fast quench leaves. U is the level at which a charge gains an electron less that at which it loses one. It is given only at sites where every carrier is on or beside the defect, and the spin on the Ti changes in both steps with no bond between anions made or broken, so its mean needn't be the difference of the mean levels. A carrier counts as spread if under about half of it lies in a sphere of 15 atoms' volume. So small a cell can't hold a shallow, hydrogen-like state. A state with no unpaired electron is spin-restricted. Each method has its own state of each charge, which is the lowest that it found, except that one with a spread carrier has to be 0.7 eV lower to count, and one with a carrier trapped elsewhere 0.5 eV. Charges that weren't tried can be lower, as the film itself can trap further carriers. A bond is any contact within 0.45 Å of the covalent radii's sum that no third atom bridges at over 80°. Formation energies have the Fermi level at the method's own valence edge, and exchange atoms with ω-Ti and fcc Al. They leave out what the glass itself gained, where undoing the defect shows a gain. If the Ti held all the change, its formal valence would be the charge plus 3. An atom's spin or share is that in its Voronoi cell.", "charges_tried": ["+1", "0", "−1"], "site": "6 of 6", "place_angstrom": [3.58, 2.64, 7.57], "bonds_of_the_Al_that_was_there_in_r2scan": "O at 1.80, O at 1.82, N at 1.83, O at 1.85, O at 2.22 Å", "the_host_cells_atoms_by_number_of_bonds_in_r2scan": {"Al": {"4": 30, "5": 16, "6": 2}, "N": {"3": 3, "4": 13}, "O": {"3": 41, "4": 7}}, "structure_before_relaxing_made_from_the_r2scan_host": {"lattice_angstrom": [[10.571, -0.073, -0.04], [-0.075, 10.86, 0.079], [-0.041, 0.079, 10.579]], "positions_angstrom": {"Al1": [8.94, 5.71, 9.36], "Al2": [2.01, 1.91, 4.9], "Al3": [0.2, 10.23, 4.51], "Al4": [6.07, 4.54, 8.64], "Al5": [5.34, 1.67, 9.8], "Al6": [-0.13, 4.74, 6.77], "Al7": [8.74, 5.24, 4.25], "Al8": [7.99, 3.13, 10.71], "Al9": [10.03, 6.71, 1.65], "Al10": [9.63, 2.26, 4.95], "Al11": [1.57, 8.31, 3.0], "Al12": [0.08, 1.65, 10.36], "Al13": [0.91, 4.6, 4.06], "Al14": [5.03, 9.9, 1.09], "Al15": [8.02, 10.0, 6.24], "Al16": [2.28, 0.01, 1.42], "Al17": [7.71, 8.81, 0.85], "Al18": [6.19, 1.69, 6.81], "Al19": [2.73, 2.69, -0.15], "Al20": [0.58, 1.85, 7.75], "Al21": [6.01, 4.5, 5.49], "Al22": [3.66, 4.23, 3.68], "Al23": [4.29, 7.11, 2.81], "Al24": [0.39, 4.37, 10.06], "Al25": [3.97, 7.96, 8.19], "Al26": [6.89, 2.9, 3.47], "Al27": [0.96, 7.15, 8.51], "Al28": [0.68, 9.63, 7.32], "Al29": [5.46, 6.88, 0.22], "Al30": [6.91, 6.31, 2.73], "Al31": [8.07, 0.53, 8.9], "Al32": [5.37, 4.1, 1.15], "Al33": [3.34, 5.34, 9.46], "Al34": [7.77, 6.62, 6.83], "Al35": [6.03, 8.68, 5.1], "Al36": [4.52, 1.37, 3.05], "Al37": [3.59, 10.78, 6.03], "Al38": [0.26, 7.02, 5.55], "Al39": [7.05, 8.45, 8.53], "Al40": [7.52, 11.0, 3.33], "Al41": [3.05, -0.09, 9.0], "Al42": [10.13, 9.89, 1.95], "Al43": [3.09, 5.43, 6.42], "Al44": [9.74, 9.33, 10.04], "Al45": [2.92, 8.38, 5.62], "Al46": [2.58, 8.2, 10.83], "Al47": [1.9, 5.64, 1.59], "N48": [0.14, 8.69, 8.81], "N49": [0.01, 5.43, 8.49], "N50": [9.47, 8.42, 1.13], "N51": [4.31, 8.11, 1.16], "N52": [7.45, 0.49, 7.2], "N53": [2.71, 7.12, 9.28], "N54": [7.9, 9.62, 9.66], "N55": [7.01, 4.77, 4.01], "N56": [1.32, 5.42, 5.65], "N57": [7.09, 8.33, 6.63], "N58": [5.13, 5.26, 10.09], "N59": [9.25, 6.0, 5.9], "N60": [1.43, 7.4, 1.42], "N61": [3.48, 4.44, 7.88], "N62": [2.2, 4.49, 0.18], "N63": [1.21, 10.09, 2.79], "O64": [1.08, 2.79, 9.23], "O65": [9.74, 1.16, 8.77], "O66": [9.87, 5.59, 0.27], "O67": [1.92, 9.99, 5.71], "O68": [6.73, 9.95, 1.81], "O69": [4.72, 3.17, 2.85], "O70": [8.3, 1.82, 3.95], "O71": [3.13, 5.62, 2.83], "O72": [9.85, 9.91, 6.1], "O73": [6.52, 5.28, 7.01], "O74": [3.47, 1.07, 4.45], "O75": [7.2, 1.65, 10.07], "O76": [4.47, 1.2, 6.82], "O77": [6.24, 2.77, 5.45], "O78": [7.74, 4.36, 9.42], "O79": [10.08, 2.88, 6.63], "O80": [7.02, 7.21, 0.99], "O81": [1.45, 0.26, 8.03], "O82": [3.75, 7.12, 6.61], "O83": [4.87, 10.8, 10.08], "O84": [4.46, 9.4, 5.41], "O85": [5.84, 7.48, 3.78], "O86": [4.27, 4.78, 5.21], "O87": [4.53, 2.68, 0.38], "O88": [7.04, 3.47, 1.54], "O89": [7.08, 10.03, 4.72], "O90": [3.51, 9.62, 7.82], "O91": [3.01, 7.87, 3.92], "O92": [5.48, 7.89, 9.13], "O93": [0.49, 5.39, 2.6], "O94": [2.13, 3.34, 3.87], "O95": [10.22, -0.06, 0.38], "O96": [9.8, 2.95, 0.26], "O97": [0.29, 8.17, 4.24], "O98": [2.08, 2.31, 6.61], "O99": [2.36, 9.97, 10.57], "O100": [8.01, 6.91, 8.58], "O101": [8.71, 6.39, 2.9], "O102": [9.22, 10.39, 3.33], "O103": [3.4, 1.7, 9.1], "O104": [0.41, 1.23, 4.7], "O105": [5.68, 2.77, 8.27], "O106": [5.38, 5.71, 2.01], "O107": [9.87, 3.87, 4.27], "O108": [1.27, 7.86, 6.74], "O109": [6.21, 1.24, 3.05], "O110": [3.98, 0.13, 1.93], "O111": [1.74, 1.57, 0.8], "Ti112": [3.58, 2.64, 7.57]}}, "gap_in_hse06_ev": 3.96, "gap_in_r2scan_ev": 3.12, "levels": [{"charges": "+1/0", "above_valence_edge_in_hse06_ev": 1.96, "below_conduction_edge_in_hse06_ev": 2.01, "above_valence_edge_in_r2scan_ev": 1.6}, {"charges": "0/−1", "above_valence_edge_in_hse06_ev": 3.9, "below_conduction_edge_in_hse06_ev": 0.06, "above_valence_edge_in_r2scan_ev": 3.26}], "vertical_levels": [{"from_charge": "+1", "to_charge": "0", "above_valence_edge_in_hse06_ev": 3.2, "below_conduction_edge_in_hse06_ev": 0.76}, {"from_charge": "0", "to_charge": "+1", "above_valence_edge_in_hse06_ev": 0.8, "below_conduction_edge_in_hse06_ev": 3.16}, {"from_charge": "−1", "to_charge": "0", "above_valence_edge_in_hse06_ev": 2.56, "below_conduction_edge_in_hse06_ev": 1.41}], "u_by_charge_in_hse06_ev": {"0": 1.95}, "states_in_hse06": [{"charge": "+1", "unpaired_electrons": 0, "lowest_of_the_charges_tried_at_fermi_levels": "below 1.96 eV", "formation_energy_in_r2scan_ev": -0.82, "correction_included_in_hse06_ev": 0.31, "bonds_of_the_added_Ti": "N at 1.81, O at 1.85, O at 1.86, O at 1.99, O at 2.17 Å", "unpaired_electrons_tried_in_either_method": [0], "starts": {"HSE06": 1, "r²SCAN": 6}, "largest_force_ev_per_angstrom": 0.04}, {"charge": "0", "unpaired_electrons": 1, "carriers": "on or beside the defect", "lowest_of_the_charges_tried_at_fermi_levels": "above 1.96 eV and below 3.90 eV", "formation_energy_in_r2scan_ev": 0.78, "bonds_of_the_added_Ti": "N at 1.88, O at 1.98, O at 2.00, O at 2.02, O at 2.21 Å", "atoms_with_most_spin": [{"atom": "Ti112", "spin": 0.9}], "unpaired_electrons_tried_in_either_method": [1], "starts": {"HSE06": 1, "r²SCAN": 7}, "largest_force_ev_per_angstrom": 0.013, "relaxed_positions_of_atoms_that_moved_over_0.15_angstrom": {"N61": [3.36, 4.56, 7.91], "O76": [4.58, 1.08, 6.78], "Ti112": [3.66, 2.76, 7.45]}}, {"charge": "−1", "unpaired_electrons": 2, "carriers": "on or beside the defect", "lowest_of_the_charges_tried_at_fermi_levels": "above 3.90 eV", "formation_energy_in_r2scan_ev": 4.05, "correction_included_in_hse06_ev": 0.11, "bonds_of_the_added_Ti": "N at 1.95, O at 2.04, O at 2.10, O at 2.12, O at 2.20 Å", "atoms_with_most_spin": [{"atom": "Ti112", "spin": 1.49}], "other_minima": [{"uncorrected_energy_over_this_in_hse06_ev": 0.25, "unpaired_electrons": 0}], "unpaired_electrons_tried_in_either_method": [0, 2], "starts": {"HSE06": 2, "r²SCAN": 12}, "largest_force_ev_per_angstrom": 0.043, "relaxed_positions_of_atoms_that_moved_over_0.15_angstrom": {"Al41": [2.87, -0.16, 8.91], "N61": [3.67, 4.74, 7.84], "O76": [4.53, 1.05, 6.86], "O83": [5.13, 10.71, 10.2], "O98": [1.93, 2.36, 6.58], "O103": [3.47, 1.46, 9.24], "Ti112": [3.62, 2.8, 7.64]}}]}